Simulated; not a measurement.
{"formula": "AgMnSnSe4", "space_group": "Imma", "property": "relaxed structure and formation energy", "method": {"name": "r²SCAN", "program": "dft", "known_error": "On magnetic metals in our tests, it missed measured formation enthalpies by 0.08 eV per atom and volumes by 2% on average. Its competing phases and elements may have used any of our builds. Put on one zero, their energies agreed within 0.13 meV per atom in nine of ten, but about one magnetic run in fifty ended in another state."}, "notes": ["A learned potential took the relaxation's first steps, and DFT finished it. No distortion of lower symmetry was looked for, except any that an order of spins or orbitals brings, so the crystal may be unstable against one.", "The values with spin–orbit coupling rest on a further run, with no atom moved and the spins started along c. All the others leave it out.", "The hull is built from a list of measured and predicted phases of these elements, in the same method. Most of those were relaxed by a learned potential and then loosely by DFT, which in a few left the potential's cell as it was.", "In our tests the cohesive energies of 22 transition metals missed by 0.4 eV per atom on average, and a compound carries its elements' errors in proportion.", "The states at the Fermi level are averaged over about 0.1 eV.", "A label such as Se1 counts that element's sites, in the structure's order.", "Our list of phases has no other structure of this formula, so none was compared.", "Without a U, r²SCAN can turn an insulating sulfide or selenide with moments into a metal, as r²SCAN did GaV₄S₈ in our tests, though most such metals had no gap in HSE06 either.", "r²SCAN can give a metal moments that are too large, or that the real one lacks, and can choose the wrong order."], "values": {"formation_energy_eV_per_atom": -0.491, "energy_above_hull_meV_per_atom": 10, "cohesive_energy_eV_per_atom": 3.27, "band_gap_eV": 0.0, "states_at_fermi_level_per_eV_per_atom": 0.32, "unenhanced_sommerfeld_coefficient_mJ_per_K2_per_mol_of_atoms": 0.75, "density_g_per_cm3": 5.83, "volume_Å3_per_atom": 24.32, "magnetic_order": "ferromagnetic", "kind_of_order_is_decided_in_this_method": true, "net_moment_μB_per_formula_unit": 3.95, "formation_energy_with_spin_orbit_eV_per_atom": -0.489, "band_gap_with_spin_orbit_eV": 0.0, "states_at_fermi_level_with_spin_orbit_per_eV_per_atom": 0.32, "dimensions_of_bonding": 3, "is_polar": false, "nearest_neighbours_Å": {"Ag–Se": 2.56, "Mn–Se": 2.6, "Sn–Se": 2.69}, "neighbours": {"Ag": "4 Se (2 at 2.56 and 2 at 2.63 Å) [AgSe₄ tetrahedron, angles 101 to 122°]", "Mn": "6 Se (2 at 2.60 and 4 at 2.62 Å) [MnSe₆ octahedron, angles 84 to 96°]", "Sn": "6 Se (2 at 2.69 and 4 at 2.74 Å) [SnSe₆ octahedron, angles 84 to 96°]", "Se1": "1 Ag at 2.56 Å, 2 Mn at 2.62 Å and 1 Sn at 2.69 Å", "Se2": "1 Mn at 2.60 Å, 1 Ag at 2.63 Å and 2 Sn at 2.74 Å"}, "shortest_distances_of_other_pairs_Å": {"Mn–Mn": 3.9, "Mn–Sn": 3.91}, "lowest_mixture_of_other_formulas": [{"formula": "Ag2MnSnSe4", "space_group": "I-4", "share_of_atoms": 0.571, "formation_energy_eV_per_atom": -0.465, "structure_is_from": "our own calculations"}, {"formula": "MnSe2", "space_group": "P-3m1", "share_of_atoms": 0.214, "formation_energy_eV_per_atom": -0.675, "structure_is_by_analogy": true}, {"formula": "SnSe2", "space_group": "P-3m1", "share_of_atoms": 0.214, "formation_energy_eV_per_atom": -0.426, "structure_is_from": "the Materials Project"}], "energy_above_that_mixture_meV_per_atom": 10}, "structure": {"cell": {"a": 7.796, "b": 8.001, "c": 10.918}, "sites": [["Ag", "4e", 0, 0.25, 0.6419], ["Mn", "4c", 0.25, 0.25, 0.25], ["Sn", "4a", 0, 0, 0], ["Se", "8h", 0, 0.0304, 0.2452], ["Se", "8i", 0.2399, 0.25, 0.0118]], "relaxed_in": "r²SCAN", "before_relaxation": {"source": "a calculated one from the Alexandria database", "space_group": "Imma", "cell": {"a": 7.739, "b": 8.009, "c": 11.043}, "sites": [["Ag", "4e", 0, 0.25, 0.6395], ["Mn", "4c", 0.25, 0.25, 0.25], ["Sn", "4a", 0, 0, 0], ["Se", "8h", 0, 0.0362, 0.2479], ["Se", "8i", 0.2471, 0.25, 0.0236]]}}, "notes_on_the_results": {"notes": ["Through its 4 Se, Ag shares corners with 6 Mn and 6 Sn. Through its 6 Se, Mn shares edges with 2 Mn and 4 Sn, and corners with 6 Ag. Through its 6 Se, Sn shares edges with 4 Mn and 2 Sn, and corners with 6 Ag.", "The formation energy is relative to fcc Ag, antiferromagnetic δ-Mn (lower in r²SCAN than its usual form), grey Sn and trigonal Se.", "The MnSe₂ in the mixture lies 46 meV per atom below a measured form, which is in space group Pa-3 (COD 1010097)."]}, "run_times": {"relaxation_and_ground_state": ["The learned potential PET-OMat, first guess at the structure, which DFT may not use (14 atoms): 13 s on 4 vCPUs (AMD EPYC).", "r²SCAN single point (14 atoms, 3×3×3 k-mesh, spin-polarised): 13 s on 4 vCPUs (AMD EPYC).", "r²SCAN single point, 12 runs (spin-polarised): from 12 s (14 atoms, 5×5×5 k-mesh, light settings) to 1.8 min (56 atoms, 48 k-points, light settings) on 16 vCPUs (AMD EPYC), summing to 7.4 min.", "r²SCAN relaxation, 2 runs (spin-polarised): 35 s (14 atoms, 5×5×5 k-mesh, 7 steps) and 50 s (28 atoms, 64 k-points, 5 steps) on 16 vCPUs (AMD EPYC).", "r²SCAN single point with band energies (14 atoms, 288 k-points, bands at 123 k-points, spin-polarised): 45 s on 16 vCPUs (AMD EPYC).", "r²SCAN single point with density of states (14 atoms, 4×4×4 k-mesh, 8×8×8 k-mesh for the density of states, spin-polarised): 29 s on 16 vCPUs (AMD EPYC).", "r²SCAN+SOC single point with density of states (14 atoms, 4×4×4 k-mesh, 8×8×8 k-mesh for the density of states): 6.4 min on 16 vCPUs (AMD EPYC).", "Together these used 4.4 vCPU-hours."]}}